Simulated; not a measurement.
{"formula": "Y2CoIr3P4", "space_group": "P-4m2", "property": "plasma frequency and Fermi velocity", "method": {"name": "r²SCAN", "program": "The DFT code and BoltzTraP2 26.3.1", "known_error": "In our tests on 28 metals, its plasma frequencies missed the measured ones by 13% in the median and were mostly too high, most of all in the magnets Fe and FeSn, at 1.7 and 2.6 times the measured."}, "notes": ["BoltzTraP2 interpolated the bands from 525 irreducible k-points. The sums over the Fermi surface are at 300 K, without spin–orbit coupling. The plasma frequency is Drude's, unscreened. All electrons are taken to have one mean free path λ, which isn't calculated. Correlations that make electrons heavier are left out.", "These are the figures of the magnetic order that is given, and can change much with that order.", "The remaining notes are on the crystal's structure and ground state.", "r²SCAN puts the magnetic metals Cr, Fe and Co too low in energy beside many of their compounds, so one that has been made can seem unstable, most of all where that element is among its competing phases.", "r²SCAN can give a metal moments that are too large, or that the real one lacks, and can choose the wrong order."], "structure": {"cell": {"a": 4.119, "c": 9.311}, "sites": [["Y", "2g", 0, 0.5, 0.2554], ["Co", "1a", 0, 0, 0], ["Ir", "1b", 0.5, 0.5, 0], ["Ir", "2g", 0, 0.5, 0.6156], ["P", "1c", 0.5, 0.5, 0.5], ["P", "1d", 0, 0, 0.5], ["P", "2g", 0, 0.5, 0.87]], "relaxed_in": "r²SCAN", "starting_structure": "a calculated one from the Alexandria database"}, "values": {"plasma_frequency_eV": 3.03, "rms_fermi_velocity_1e5_m_per_s": 3.6, "resistivity_times_mean_free_path_1e-16_ohm_m2": 22.3, "lowest_plasma_frequency_eV": 2.45, "highest_plasma_frequency_eV": 3.29, "resistivity_times_mean_free_path_along_best_axis_1e-16_ohm_m2": 19.7, "resistivity_times_mean_free_path_along_worst_axis_1e-16_ohm_m2": 29.9}, "ground_state": {"method": "r²SCAN", "program": "dft", "energy_above_hull_meV_per_atom": 75, "magnetic_order": "antiferromagnetic"}, "notes_on_the_results": {"notes": ["The plasma frequency is 3.29 eV in the ab plane and 2.45 along c, with a root mean square of 3.03. On their own k-mesh, these sums have 0.43 states per eV and atom at the Fermi level.", "The resistivity times λ is 19.7 × 10⁻¹⁶ Ω m² in the ab plane and 29.9 along c, with a harmonic mean of 22.3."]}, "run_times": {"this_property": ["r²SCAN single point with band energies, 7 runs (20 atoms, 288 k-points, spin-polarised): from 40 s (bands at 30 k-points) to 3.0 min (bands at 320 k-points) on 16 vCPUs (AMD EPYC), summing to 13 min.", "BoltzTraP2, band interpolation and Boltzmann transport, 4 runs (20 atoms, 12 bands): from 3 s (30 irreducible k-points) to 6 s (525 irreducible k-points) on 4 vCPUs (AMD EPYC), summing to 17 s.", "Together these used 3.6 vCPU-hours."]}}